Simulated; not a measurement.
{"material": "amorphous Si₆₄Zn₂₃Zr₁₃ oxide", "family": "silicate glasses and oxynitrides", "design": {"base": "Si", "second": "Zr", "second_percent": 13, "third": "Zn", "third_percent": 23, "fourth": null, "fourth_percent": 0, "nitrogen": 0}, "nominal_atomic_percent": {"O": 63.9, "Si": 23.1, "Zn": 8.3, "Zr": 4.69}, "method": "One cell of this glass, which learned potentials quenched from the melt and DFT then relaxed. One cell's values scatter about the glass's. Springs kept the hot anions from pairing. So fast a quench leaves more disorder than a real glass has, and the composition may really crystallise or unmix. VASP then calculated the cells in r²SCAN+rVV10 at one k-point, without spin. A cell counts as relaxed if no force is over 0.15 eV/Å. A learned potential proposes how the ions follow a strain or a field, and directions in which it slides are pinned. That can leave one cell's modulus a fifth too high. The moduli are Voigt's averages, an upper bound. Neighbours are counted within 1.32 times the cation's usual distance to its three nearest anions, and their means are over the cations. The mean bond length averages each kind of bond's median. The formation energy is from the elements' crystals and molecules, whose runs had their own cutoff and k-meshes, with no correction. The electrons' responses are plain r²SCAN's. The spectrum is of independent electrons on a finer mesh, with the empty bands raised by HSE06's shift. Tauc's line is fitted where α is 30,000 to 200,000 per cm, and no gap is given where it ends well below the cells' lowest transitions. The index is at 633 nm, from ε∞ in a finite field, with that spectrum's dispersion.", "check_against_measurements": {"summary": "Against measurements on dense films and bulk glasses of oxides and oxynitrides, this method's mean error, and its root-mean-square error in a change, were: density 1% low and 5% (45 cases); Young's modulus 18% low and 21% (29 cases); index 1% high and 3% (34 cases); dielectric constant κ 3% low and 37% (76 cases); Tauc gap 13% low and 23% (31 cases, and 1 with no value). Over amorphous materials of all sorts, they were 1% high and 2% for 50 bond lengths, and 1% high and 13% for 53 coordination numbers. No formation energy or thermal conductivity was compared.", "properties": {"density": {"bar": "met", "least_change_taken_as_resolved": "12%"}, "Young's modulus": {"bar": "missed, with an error in a change of 21% (23% among films), against a bar of 11% and 64% for predicting no change", "least_change_taken_as_resolved": "26%"}, "refractive index": {"bar": "missed, with an error in a change of 4.1% among films, against a bar of 3.5% and 19% for predicting no change", "least_change_taken_as_resolved": "7%"}, "dielectric constant κ": {"bar": "missed, with an error in a change of 37% (45% among films), against a bar of 15% and 90% for predicting no change", "least_change_taken_as_resolved": "45%"}, "Tauc gap": {"bar": "missed, with an error in a change of 23%, against a bar of 9% and 39% for predicting no change", "least_change_taken_as_resolved": "26%"}, "mean bond length": {"bar": "missed, with an error in a change of 2.7% among films, against a bar of 2% and 22% for predicting no change", "least_change_taken_as_resolved": "4%"}, "mean coordination number": {"bar": "missed, with an error in a change of 13% (15% among films), against a bar of 10% and 69% for predicting no change", "least_change_taken_as_resolved": "17%"}}}, "atoms_in_the_cell": {"O": 64, "Si": 23, "Zn": 8, "Zr": 5}, "density_g_per_cm3": 3.232, "youngs_modulus_gpa": 72.792, "mean_coordination": 4.222, "mean_bond_length_angstrom": 1.781, "formation_energy_ev_per_atom": -2.818, "bulk_modulus_gpa": 50.879, "shear_modulus_gpa": 28.85, "failures": [], "structure_from_the_learned_potential": {"cubic_cell_side_angstrom": 11.107, "positions_angstrom": {"O": [[9.41, 10.753, 7.99], [4.488, 8.452, 0.655], [7.828, 4.152, 1.161], [8.139, 7.94, 3.658], [1.567, 1.404, 1.184], [1.398, 0.334, 6.227], [8.758, 6.463, 5.512], [3.7, 5.207, 4.206], [8.557, 3.504, 4.817], [10.584, 3.91, 10.237], [6.528, 6.33, 7.41], [6.358, 5.641, 4.191], [5.442, 3.221, 4.263], [5.693, 10.224, 7.599], [5.995, 9.191, 5.22], [7.0, 10.067, 2.451], [0.983, 9.724, 4.268], [7.748, 5.953, 10.201], [6.846, 3.542, 6.912], [4.55, 7.002, 5.981], [10.712, 7.611, 4.151], [5.951, 1.202, 1.314], [0.755, 1.121, 3.72], [5.151, 4.595, 2.028], [0.559, 8.653, 0.638], [3.887, 1.501, 5.633], [8.014, 0.575, 10.106], [2.284, 4.056, 10.165], [9.049, 2.003, 6.947], [2.177, 7.377, 4.638], [0.758, 6.002, 0.058], [4.834, 8.22, 9.118], [9.373, 5.539, 3.049], [5.68, 0.6, 3.857], [10.458, 2.615, 2.113], [10.65, 10.981, 1.777], [3.454, 9.849, 2.581], [3.281, 10.313, 8.221], [7.602, 0.045, 6.093], [2.905, 2.13, 8.378], [7.036, 3.274, 9.677], [8.015, 1.568, 2.868], [1.015, 3.557, 6.482], [9.18, 4.531, 7.238], [3.641, 1.93, 2.952], [0.908, 5.389, 8.539], [2.677, 5.639, 6.63], [4.671, 4.085, 8.519], [2.584, 7.548, 10.265], [10.075, 0.031, 5.402], [7.623, 8.547, 6.876], [7.941, 9.135, 9.572], [0.733, 8.498, 6.56], [2.432, 7.346, 1.766], [5.683, 1.684, 8.362], [4.941, 6.108, 10.601], [9.523, 6.951, 8.054], [9.176, 8.913, 1.403], [4.371, 2.568, 10.66], [10.195, 10.225, 10.399], [0.076, 5.914, 6.174], [5.121, 10.716, 10.086], [4.721, 7.778, 3.239], [6.997, 7.49, 1.413]], "Si": [[4.615, 1.835, 4.247], [3.441, 3.178, 9.462], [0.279, 1.304, 2.131], [8.872, 10.456, 9.504], [0.513, 0.038, 4.894], [1.177, 5.028, 6.991], [5.159, 4.714, 3.666], [10.452, 9.716, 0.801], [4.7, 9.829, 8.829], [9.346, 6.808, 3.979], [9.096, 0.439, 6.613], [6.791, 0.631, 2.589], [8.412, 3.379, 6.388], [0.782, 4.783, 10.049], [9.704, 5.986, 6.795], [6.147, 3.236, 8.321], [0.842, 8.258, 4.979], [1.517, 7.373, 0.408], [3.725, 8.284, 2.098], [6.777, 9.845, 6.47], [7.809, 8.639, 2.185], [4.198, 7.523, 10.482], [3.252, 6.366, 5.237]], "Zn": [[2.06, 2.093, 6.538], [5.068, 9.717, 3.696], [4.186, 0.902, 7.441], [1.731, 9.824, 7.313], [4.66, 5.854, 7.646], [8.745, 4.157, 10.353], [4.357, 2.871, 1.436], [2.793, 0.37, 2.06]], "Zr": [[7.75, 7.353, 8.738], [6.574, 7.163, 5.483], [8.862, 3.493, 2.817], [6.568, 5.703, 0.729], [6.202, 1.253, 10.389]]}}, "structure_relaxed_by_dft": {"cubic_cell_side_angstrom": 11.083, "positions_angstrom": {"O": [[9.393, 10.727, 7.972], [4.485, 8.41, 0.654], [7.795, 4.114, 1.161], [8.107, 7.929, 3.658], [1.592, 1.425, 1.17], [1.404, 0.329, 6.211], [8.734, 6.455, 5.504], [3.697, 5.184, 4.216], [8.555, 3.512, 4.815], [10.553, 3.873, 10.209], [6.522, 6.313, 7.394], [6.365, 5.628, 4.164], [5.445, 3.209, 4.251], [5.666, 10.199, 7.575], [5.988, 9.178, 5.2], [6.989, 10.047, 2.434], [0.982, 9.709, 4.241], [7.741, 5.937, 10.185], [6.832, 3.536, 6.89], [4.546, 7.004, 5.971], [10.685, 7.594, 4.122], [5.926, 1.2, 1.324], [0.765, 1.136, 3.708], [5.12, 4.586, 2.019], [0.588, 8.643, 0.648], [3.875, 1.497, 5.625], [8.016, 0.603, 10.097], [2.278, 4.057, 10.147], [9.044, 2.008, 6.951], [2.171, 7.367, 4.628], [0.727, 5.984, 0.057], [4.839, 8.185, 9.1], [9.324, 5.537, 3.022], [5.67, 0.594, 3.86], [10.448, 2.634, 2.093], [10.647, 10.974, 1.764], [3.437, 9.802, 2.568], [3.267, 10.274, 8.221], [7.582, 0.063, 6.085], [2.89, 2.126, 8.352], [7.007, 3.28, 9.659], [8.007, 1.562, 2.868], [1.01, 3.555, 6.431], [9.165, 4.533, 7.241], [3.625, 1.914, 2.947], [0.891, 5.37, 8.517], [2.671, 5.639, 6.628], [4.65, 4.072, 8.493], [2.579, 7.51, 10.234], [10.053, 0.042, 5.381], [7.611, 8.532, 6.863], [7.894, 9.139, 9.551], [0.699, 8.495, 6.537], [2.437, 7.284, 1.757], [5.676, 1.674, 8.342], [4.927, 6.06, 10.566], [9.505, 6.96, 8.043], [9.182, 8.89, 1.425], [4.36, 2.566, 10.635], [10.174, 10.186, 10.376], [0.073, 5.913, 6.151], [5.127, 10.685, 10.074], [4.711, 7.735, 3.246], [6.981, 7.479, 1.4]], "Si": [[4.605, 1.828, 4.237], [3.427, 3.175, 9.436], [0.298, 1.324, 2.117], [8.853, 10.443, 9.487], [0.517, 0.046, 4.875], [1.169, 5.02, 6.969], [5.154, 4.703, 3.658], [10.448, 9.696, 0.806], [4.693, 9.797, 8.82], [9.313, 6.798, 3.969], [9.08, 0.445, 6.601], [6.777, 0.624, 2.59], [8.401, 3.38, 6.386], [0.769, 4.761, 10.028], [9.682, 5.989, 6.788], [6.126, 3.231, 8.296], [0.831, 8.245, 4.958], [1.513, 7.34, 0.407], [3.722, 8.233, 2.098], [6.764, 9.831, 6.456], [7.795, 8.624, 2.177], [4.191, 7.481, 10.456], [3.249, 6.359, 5.232]], "Zn": [[2.063, 2.095, 6.511], [5.022, 9.698, 3.707], [4.18, 0.882, 7.426], [1.718, 9.8, 7.308], [4.645, 5.86, 7.653], [8.723, 4.127, 10.326], [4.293, 2.882, 1.429], [2.791, 0.346, 2.039]], "Zr": [[7.726, 7.343, 8.728], [6.561, 7.154, 5.459], [8.841, 3.485, 2.813], [6.56, 5.681, 0.729], [6.192, 1.261, 10.382]]}}, "run_times": ["melt and quench on the learned potential PET-MAD-S 1.6 (with VASP's single points, to correct its pressure), 6 runs (99 to 100 atoms): 3,002 to 3,280 s each on 4 vCPUs (Intel Xeon).", "r²SCAN+rVV10 relaxation in VASP, 6 runs (99 to 100 atoms): 469 to 2,250 s each on 16 vCPUs (AMD EPYC, Intel Xeon).", "r²SCAN response to a field in VASP, 4 runs (99 to 100 atoms): 1,294 to 2,435 s each on 16 vCPUs (AMD EPYC).", "r²SCAN response to a field in VASP (again, by damped steps, as the Born charges had missed their sum rule) (100 atoms): 3,309 s on 16 vCPUs (AMD EPYC).", "r²SCAN+rVV10 force constants in VASP, 4 runs (99 to 100 atoms): 904 to 1,300 s each on 16 vCPUs (Intel Xeon).", "r²SCAN+rVV10 elastic constants in VASP, 6 runs (99 to 100 atoms): 1,569 to 3,018 s each on 16 vCPUs (AMD EPYC, Intel Xeon).", "HSE06 levels in VASP, 4 runs (99 to 100 atoms): 200 to 305 s each on 16 vCPUs (AMD EPYC, Intel Xeon).", "r²SCAN optical spectrum in VASP, 4 runs (99 to 100 atoms): 519 to 881 s each on 16 vCPUs (AMD EPYC)."]}